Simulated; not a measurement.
{"formula": "SrIn2O4", "space_group": "Pnma", "property": "point defect", "of": {"defect": "interstitial Sr"}, "method": {"name": "HSE06 supercell at one k-point, with the atoms relaxed from where r²SCAN left them after a search in PBEsol, and corrected for its size, with r²SCAN's changes of energy in a larger supercell of 168 atoms", "program": "VASP 6.6.1, with our DFT code for the band gap and the permittivities, and pydefect 0.10.1 for the correction", "known_error": "This sort of defect wasn't checked systematically, but donors' levels deeper than 0.1 eV were 0.3 eV from measured ones on average, and anion vacancies' 0.5 eV; those tests had no larger supercell and no relaxation in the hybrid."}, "notes": ["Charges from +2 to 0 were calculated, in a supercell of 84 atoms whose images lie 9.8 Å apart. There, at one mean-value k-point, away from Γ, VASP relaxed 25 defect structures with PBEsol, and then, with r²SCAN, the best at each charge that the defect held. A relaxation stops, often at its first step in the second functional, once it is predicted to gain under 4 meV more in the first or 8 meV in the second, and that gain is counted. One that runs out of steps may have up to 50 meV left. The size correction (after Kumagai and Oba) uses a static permittivity of 12.5 to 14.5 by axis.", "Only its likeliest places were calculated, so a lower one may have been missed. Only the nearest neighbours are listed, so longer bonds may be left out.", "The remaining notes are on the crystal's structure and ground state.", "The gap in r²SCAN is typically 20 to 30% too narrow, by our tests."], "caution": "Some of these results are doubtful; see the notes after them.", "structure": {"cell": {"a": 9.85, "b": 3.276, "c": 11.531}, "sites": [["Sr", "4c", 0.2442, 0.25, 0.1526], ["In", "4c", 0.0695, 0.25, 0.3887], ["In", "4c", 0.0812, 0.25, 0.8939], ["O", "4c", 0.0805, 0.25, 0.5745], ["O", "4c", 0.2933, 0.25, 0.8334], ["O", "4c", 0.3792, 0.25, 0.5211], ["O", "4c", 0.4773, 0.25, 0.2828]], "relaxed_in": "r²SCAN", "starting_structure": "a measured one from the Crystallography Open Database"}, "values": {"host_band_gap_eV": 3.48, "stable_charges": null, "transition_levels": [{"charges": "+2/+1", "above_valence_band_eV": null, "below_conduction_band_eV": null}, {"charges": "+1/0", "above_valence_band_eV": null, "below_conduction_band_eV": null}]}, "ground_state": {"method": "r²SCAN", "program": "our DFT code", "energy_above_hull_meV_per_atom": 0, "magnetic_order": "none"}, "notes_on_the_results": {"notes": ["VASP then relaxed the perfect cell and two of the defect's structures in HSE06, on the same lattice. The perfect cell's atoms moved by up to 0.01 Å, which gained 0.02 eV, and the defect's structures were given the same moves beforehand. The valence-band top is the perfect cell's highest level, moved by r²SCAN's step from its k-point to the true top. The gap of 3.48 eV is HSE06's by our DFT code on r²SCAN's structure, plus the 0.02 eV by which relaxing widened it at the cell's k-point.", "With r²SCAN, VASP also relaxed the states that are stable or nearly so in a larger supercell, of 168 atoms whose images lie 13.9 Å apart, and corrected them likewise. That changed their energies by −0.17 eV at +2 and −0.26 eV at +1. HSE06 wasn't run in that cell, and its energies at those charges are given the same changes.", "As the Fermi level rises through the gap, the defect's charge seems to go from +2 to +1, then 0. (+2/+1) isn't settled: at a charge of +1, the study in r²SCAN, with self-interaction taken out, traps its electron, and the hybrid binds it less than that study does, and by under 0.6 eV if at all, starting from a structure from that study. (+1/0) isn't settled: at a charge of +1, the study in r²SCAN, with self-interaction taken out, traps its electron, and the hybrid binds it less than that study does, and by under 0.6 eV if at all, starting from a structure from that study. It isn't known whether the defect can turn negative.", "Counting from the valence-band top, the study from r²SCAN's energies, in HSE06's gap of 3.46 eV on r²SCAN's structure, has (+2/+1) at 2.96 eV; (+1/0) not settled. That study's energy at a charge of +1 isn't plain r²SCAN's, whose self-interaction tends to spread a carrier. The trapped electron's energy is taken from its orbital, as calculated in the same structure without that carrier. Not all of that study's levels are settled.", "At a charge of +2, it has 5 O at 2.17 to 2.34 Å and 1 Sr at 2.63 Å, and one Sr atom has moved 0.8 Å away from it.", "The defect's own relaxation in HSE06 gained 0.02 eV at +2. With self-interaction taken out, the study in r²SCAN traps an electron 0.51 eV from the conduction-band bottom, at a charge of +1. Methods can differ by half an eV or more on such a carrier, even on one structure.", "These further numbers aren't settled. A state at a charge of +1 isn't counted, since a carrier is bound less than in r²SCAN with its self-interaction taken out. If it is counted, then by HSE06's own states, at +2 and +1, (+2/+1) lies 0.06 eV below the conduction-band bottom.", "HSE06 often makes so wide a gap too narrow, by a few tenths of an eV or, in the widest, by over 2 eV, so levels may lie further from one edge or both than is given, and one just inside the true gap may be missed."]}, "run_times": {"this_property": ["Our DFT code, r²SCAN single point (28 atoms, 24 k-points): 14 s on 4 vCPUs (Intel Xeon 6975P-C).", "Our DFT code, HSE06 single point with band energies (28 atoms, 24 k-points, bands at 7 k-points): 2.5 min on 16 vCPUs (AMD EPYC).", "Our DFT code, r²SCAN single point with band energies (28 atoms, 81 k-points, bands at 4 k-points): 41 s on 4 vCPUs (Intel Xeon Platinum 8259CL).", "Our DFT code, r²SCAN DFPT Γ-point phonons, permittivity and Born charges with their ground state (28 atoms, 48 k-points, further k-points of its own for the field's response): 22 min on 4 vCPUs (Intel Xeon Platinum 8259CL).", "pydefect, finite-size charge corrections, 23 runs: 2 to 6 s each on 4 vCPUs, summing to 65 s.", "Its runs, timed or not, include those on the perfect crystal, and the semilocal search for the defect's structures."]}}